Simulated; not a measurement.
{"formula": "C7H5IO", "space_group": "P2_12_12_1", "property": "relaxed structure and formation energy", "method": {"name": "r²SCAN+rVV10", "program": "dft", "known_error": "On molecular and organic crystals with hydrogen in our tests, none with a Hubbard U, it put 14 formation energies 0.1 eV per atom below their measured enthalpies, and made volumes 5% too small, on average. Its competing phases and elements may have used any of our builds. Put on one zero, their energies agreed within 0.13 meV per atom in nine of ten, but about one magnetic run in fifty ended in another state."}, "notes": ["The values with spin–orbit coupling rest on a further run, with no atom moved. All the others leave it out.", "The hull is built from a list of measured and predicted phases of these elements, in the same method. Most of those were relaxed by a learned potential and then loosely by DFT, which in a few left the potential's cell as it was.", "The formation energy leaves out zero-point energy, which matters with so much hydrogen.", "The cohesive energy is relative to free atoms, and not to free molecules.", "An organic compound can lie far above the hull and still keep, since its bonds change only over high barriers.", "The groups are judged by their atoms' distances, and leave out bonds to metals.", "A label such as C1 counts that element's sites, in the structure's order.", "The formation energy is relative to graphite, H₂ molecules, O₂ molecules and solid I₂.", "Our list of phases has no other structure of this formula, so none was compared.", "In a crystal of molecules, the gap in r²SCAN+rVV10 was typically 35 to 45% narrower than by G₀W₀ in our tests."], "values": {"formation_energy_eV_per_atom": -0.051, "energy_above_hull_meV_per_atom": 252, "cohesive_energy_eV_per_atom": 5.05, "band_gap_eV": 2.59, "gap_is_direct": true, "least_direct_gap_eV": 2.59, "density_g_per_cm3": 2.34, "volume_Å3_per_atom": 11.78, "magnetic_order": "none", "formation_energy_with_spin_orbit_eV_per_atom": -0.049, "band_gap_with_spin_orbit_eV": 2.51, "least_direct_gap_with_spin_orbit_eV": 2.51, "covalent_groups_of_non_metals_per_formula_unit": {"C7H5IO": 1}, "dimensions_of_bonding": 0, "is_polar": false, "nearest_neighbours_Å": {"C–H": 1.08, "C–O": 1.22, "C–C": 1.38, "C–I": 2.11}, "neighbours": {"C1, C4, C5 and C6": "1 H at 1.08 to 1.09 Å and 2 C at 1.38 to 1.40 Å (C–C–C 119 to 121°)", "C2": "2 C at 1.39 and 1.40 Å (120° apart) and 1 I at 2.11 Å", "C3": "3 C (2 at 1.40 and 1 at 1.47 Å)", "C7": "1 H at 1.11 Å, 1 O at 1.22 Å and 1 C at 1.47 Å (O–C–C 124°)", "H1, H2, H3, H4 and H5": "1 C at 1.08 to 1.11 Å", "O": "1 C at 1.22 Å", "I": "1 C at 2.11 Å"}, "lowest_mixture_of_other_formulas": [{"formula": "C", "share_of_atoms": 0.452}, {"formula": "(H3O)I·2H2O", "space_group": "Cc", "share_of_atoms": 0.262, "formation_energy_eV_per_atom": -0.923, "structure_is_by_analogy": true}, {"formula": "CH4", "space_group": "I-43m", "share_of_atoms": 0.238, "formation_energy_eV_per_atom": -0.258, "structure_is_from": "the Materials Project"}, {"formula": "I2", "share_of_atoms": 0.048}], "energy_above_that_mixture_meV_per_atom": 252}, "structure": {"cell": {"a": 4.031, "b": 11.206, "c": 14.6}, "sites": [["C", "4a", 0.0468, 0.0382, 0.4006], ["C", "4a", 0.0562, 0.0589, 0.5645], ["C", "4a", 0.1352, 0.455, 0.9264], ["C", "4a", 0.1407, 0.4345, 0.0917], ["C", "4a", 0.1444, 0.1008, 0.4784], ["C", "4a", 0.2324, 0.3942, 0.0058], ["C", "4a", 0.238, 0.4067, 0.8374], ["H", "4a", 0.1193, 0.0719, 0.3338], ["H", "4a", 0.1184, 0.4471, 0.7767], ["H", "4a", 0.1178, 0.6855, 0.4976], ["H", "4a", 0.2147, 0.3852, 0.1521], ["H", "4a", 0.2086, 0.8188, 0.9714], ["O", "4a", 0.0606, 0.6738, 0.3285], ["I", "4a", 0.2179, 0.1602, 0.6777]], "relaxed_in": "r²SCAN+rVV10", "before_relaxation": {"source": "a measured one from the Crystallography Open Database", "space_group": "P2_12_12_1", "cell": {"a": 4.121, "b": 11.495, "c": 14.831}, "sites": [["C", "4a", 0.0413, 0.0367, 0.4026], ["C", "4a", 0.0529, 0.0579, 0.563], ["C", "4a", 0.1259, 0.4553, 0.9268], ["C", "4a", 0.1309, 0.4345, 0.0892], ["C", "4a", 0.1329, 0.0984, 0.4781], ["C", "4a", 0.2193, 0.3949, 0.0042], ["C", "4a", 0.2202, 0.4077, 0.8382], ["H", "4a", 0.0973, 0.0648, 0.3445], ["H", "4a", 0.1275, 0.4414, 0.7857], ["H", "4a", 0.1554, 0.6741, 0.4986], ["H", "4a", 0.189, 0.3914, 0.1414], ["H", "4a", 0.2488, 0.8312, 0.9717], ["O", "4a", 0.0902, 0.6724, 0.3287], ["I", "4a", 0.2036, 0.1582, 0.6743]]}}, "measured": ["Measured at 200 K: a = 4.121 Å, b = 11.495 Å and c = 14.831 Å (Acta Crystallographica E, 2007; COD 2216404). The relaxed volume is 6.1% smaller. In the measured cell, the relaxed fractional coordinates put every atom but H within 0.13 Å of its measured place, and every H within 0.22 Å. A measured place of H is often rough, above all where it was found with X-rays, which hardly see H and put it too near the atom that it is bonded to."], "notes_on_the_results": {"notes": ["DFT reaches this structure both by itself and after a learned potential has taken the relaxation's first steps. No distortion of lower symmetry was looked for, except any that an order of spins or orbitals brings, so the crystal may be unstable against one.", "Its volume ends 6% smaller than in the measured structure from which it began. The calculation leaves out thermal and zero-point expansion.", "The strongest bonds, judged by their lengths, form separate C₇H₅OI groups, and the shortest contact between those is H–H at 2.48 Å. Between atoms other than H it is O–I at 3.02 Å.", "No moments survive from a start with parallel spins.", "The band gap is direct, at Γ."]}, "run_times": {"relaxation_and_ground_state": ["The learned potential PET-MAD, first guess at the structure, which DFT may not use (56 atoms): 30 s on 4 vCPUs (AMD EPYC).", "r²SCAN+rVV10 single point, 2 runs (56 atoms, 12 k-points, spin-polarised): 23 s each on 16 vCPUs (Intel Xeon).", "r²SCAN+rVV10 single point (56 atoms, 12 k-points): 29 s on 4 vCPUs (Intel Xeon).", "r²SCAN+rVV10 relaxation, 5 runs (56 atoms): from 18 s (12 k-points, 2 steps) to 57 s (12 k-points, 12 steps) on 16 vCPUs (Intel Xeon), summing to 3.0 min.", "r²SCAN+rVV10 single point with band energies, 2 runs (56 atoms, 12 k-points): 17 s (bands at 4 k-points) and 30 s (bands at 45 k-points) on 16 vCPUs (Intel Xeon).", "r²SCAN+rVV10+SOC single point with band energies (56 atoms, 12 k-points, bands at 10 k-points): 89 s on 16 vCPUs (Intel Xeon).", "Together these used 1.7 vCPU-hours."]}}